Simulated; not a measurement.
{"formula": "Sr4AgIn", "space_group": "P2_1/m", "property": "relaxed structure and formation energy", "method": {"name": "r²SCAN", "program": "dft", "known_error": "On alloys and other crystals with few anions or none in our tests, it missed measured formation enthalpies by 0.05 eV per atom and volumes by 1.5% on average. Its competing phases and elements may have used any of our builds. Put on one zero, their energies agreed within 0.13 meV per atom in nine of ten, but about one magnetic run in fifty ended in another state."}, "notes": ["A learned potential took the relaxation's first steps, and DFT finished it. No distortion of lower symmetry was looked for, except any that an order of spins or orbitals brings, so the crystal may be unstable against one.", "The hull is built from a list of measured and predicted phases of these elements, in the same method. Most of those were relaxed by a learned potential and then loosely by DFT, which in a few left the potential's cell as it was.", "In our tests the cohesive energies of 22 transition metals missed by 0.4 eV per atom on average, and a compound carries its elements' errors in proportion.", "The states at the Fermi level are averaged over about 0.1 eV.", "A label such as Sr1 counts that element's sites, in the structure's order.", "The formation energy is relative to fcc Sr (ferromagnetic in r²SCAN, unlike the real metal; the moments lower that metal by about 8 meV per Sr atom), fcc Ag and tetragonal In.", "Our list of phases has no other structure of this formula, so none was compared."], "structure": {"cell": {"a": 6.159, "b": 8.186, "c": 9.374, "beta": 100.98}, "sites": [["Sr", "2e", 0.1388, 0.25, 0.069], ["Sr", "2e", 0.783, 0.25, 0.6269], ["Sr", "4f", 0.3222, 0.5145, 0.7355], ["Ag", "2e", 0.6182, 0.25, 0.9564], ["In", "2e", 0.228, 0.25, 0.4298]], "relaxed_in": "r²SCAN", "before_relaxation": {"source": "a calculated one from the Alexandria database", "space_group": "P2_1/m", "cell": {"a": 6.261, "b": 7.938, "c": 9.503, "beta": 99.98}, "sites": [["Sr", "2e", 0.1476, 0.25, 0.0694], ["Sr", "2e", 0.7851, 0.25, 0.6276], ["Sr", "4f", 0.3188, 0.5122, 0.7356], ["Ag", "2e", 0.6305, 0.25, 0.9576], ["In", "2e", 0.2292, 0.25, 0.4278]]}}, "values": {"formation_energy_eV_per_atom": -0.252, "energy_above_hull_meV_per_atom": 80, "cohesive_energy_eV_per_atom": 2.33, "band_gap_eV": 0.0, "states_at_fermi_level_per_eV_per_atom": 0.76, "unenhanced_sommerfeld_coefficient_mJ_per_K2_per_mol_of_atoms": 1.79, "density_g_per_cm3": 4.1, "volume_Å3_per_atom": 38.66, "magnetic_order": "none", "dimensions_of_bonding": 3, "is_polar": false, "nearest_neighbours_Å": {"Sr–Ag": 3.18, "Sr–In": 3.32}, "neighbours": {"Sr1": "2 Ag at 3.18 and 3.32 Å, 1 In at 3.32 Å and 7 Sr at 3.97 to 4.30 Å", "Sr2": "1 Ag at 3.43 Å, 4 In (1 at 3.56, 1 at 3.58 and 2 at 4.13 Å) and 7 Sr at 3.85 to 4.30 Å", "Sr3": "2 Ag at 3.30 and 3.43 Å, 3 In (1 at 3.55, 1 at 3.93 and 1 at 3.95 Å) and 7 Sr at 3.85 to 4.14 Å", "Ag": "7 Sr at 3.18 to 3.43 Å", "In": "11 Sr at 3.32 to 4.13 Å"}, "lowest_mixture_of_other_formulas": [{"formula": "Sr5Ag2In", "space_group": "I4/mcm", "share_of_atoms": 0.667, "formation_energy_eV_per_atom": -0.326, "structure_is_from": "Alexandria"}, {"formula": "Sr28In11", "space_group": "Imm2", "share_of_atoms": 0.295, "formation_energy_eV_per_atom": -0.388, "structure_is_from": "the Materials Project"}, {"formula": "Sr", "share_of_atoms": 0.038}], "energy_above_that_mixture_meV_per_atom": 80}, "notes_on_the_results": {"notes": ["The relaxation ended with a net 0.09 μB in its cell of 12 atoms, which counts as only a trace, so the final run had no spin."]}, "run_times": {"relaxation_and_ground_state": ["The learned potential PET-MAD, first guess at the structure, which DFT may not use (12 atoms): 11 s on 4 vCPUs (Intel Xeon).", "r²SCAN single point, 2 runs (12 atoms): 18 s (72 k-points, light settings) and 66 s (24 k-points, spin-polarised) on 4 vCPUs (Intel Xeon).", "r²SCAN single point (12 atoms, 72 k-points, spin-polarised, light settings): 23 s on 16 vCPUs (Intel Xeon).", "r²SCAN relaxation, 3 runs (12 atoms): from 65 s (192 k-points, 4 steps) to 2.2 min (90 k-points, spin-polarised, 7 steps) on 16 vCPUs (Intel Xeon), summing to 5.1 min.", "r²SCAN single point with band energies (12 atoms, 112 k-points, bands at 162 k-points): 24 s on 16 vCPUs (Intel Xeon).", "Together these used 1.7 vCPU-hours."]}}